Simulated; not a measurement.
{"formula": "V5Cr4Au", "space_group": "P4/mmm", "property": "Mössbauer parameters", "of": {"nucleus": "197Au"}, "method": {"name": "r²SCAN", "program": "dft", "known_error": "Those of linear gold(I) were 11 to 38% too small, and those of square-planar gold(III) up to 1.9 mm/s off, most of all where the measured one is near zero. These runs use the DFT code's usual PAW data, as the ground state did."}, "notes": ["The hyperfine field rests on the calculated magnetic order, leaves out its orbital and dipolar parts, which can be as large, and isn't given as a value. It has hardly been tested at this nucleus, and may be several times off.", "Spin–orbit coupling is left out, which can move the gradients at and beside Au. In our tests it moved some heavy elements' by next to nothing, and Bi's in Bi₂Se₃ by over half.", "The gradients are those of the magnetic state, whose order, uneven filling of the orbitals or slight distortion can give a site a gradient or an asymmetry that the structure's symmetry forbids.", "The line was fitted to shifts from −1.47 to +2.45 mm/s, so one outside that range may be further off.", "The remaining notes are on the crystal's structure and ground state.", "r²SCAN puts the magnetic metals Cr, Fe and Co too low in energy beside many of their compounds, so one that has been made can seem unstable, most of all where that element is among its competing phases.", "r²SCAN can give a metal moments that are too large, or that the real one lacks, and can choose the wrong order."], "structure": {"cell": {"a": 2.995, "c": 14.965}, "sites": [["V", "1a", 0, 0, 0], ["V", "2g", 0, 0, 0.1941], ["V", "2g", 0, 0, 0.3821], ["Cr", "2h", 0.5, 0.5, 0.0974], ["Cr", "2h", 0.5, 0.5, 0.2928], ["Au", "1d", 0.5, 0.5, 0.5]], "relaxed_in": "r²SCAN", "starting_structure": "a calculated one from the Alexandria database"}, "values": {"sites": {"Au": {"isomer_shift_mm_per_s": null, "quadrupole_splitting_mm_per_s": -1.54, "Vzz_1e21_V_per_m2": -14.5, "asymmetry": 0, "Vzz_axis": "along c", "contact_hyperfine_field_T": null}}}, "ground_state": {"method": "r²SCAN", "program": "dft", "energy_above_hull_meV_per_atom": 67, "magnetic_order": "ferrimagnetic"}, "notes_on_the_results": {"notes": ["The parameters are for atoms at rest. Velocities are for the γ ray of 77.3 keV. The splitting has the sign of eQVzz, for the ground level's tabulated quadrupole moment Q of +547 mb (Stone, IAEA, INDC(NDS)-0833, 2021).", "At Au the isomer shift comes out as +4.82 mm/s.", "At Au the calculation gives a contact hyperfine field of size 86.1 T.", "By Löwdin's projections in the DFT code, Au's d orbitals hold 9.57 electrons, and dxy + dx²−y² − (dxz + dyz)/2 − dz² is +0.05, with z along the axis of Vzz. These counts move charge from anions to cations, so they compare only between sites with like neighbours, and to about 0.03 electron. A positive imbalance makes Vzz more positive, but uneven p orbitals, which aren't counted, often outweigh it.", "The isomer shift is against a source in Pt, from the density at the nucleus by a straight line that is fitted to the measured shifts of 12 sites. It misses those by nearly a fifth of their range, so the shift isn't given as a value."]}, "run_times": {"this_property": ["r²SCAN single point with electric field gradients (10 atoms, 2,888 k-points, spin-polarised): 1.7 min on 16 vCPUs (Intel Xeon).", "r²SCAN single point with electric field gradients on a coarser k-mesh as a check (10 atoms, 1,350 k-points, spin-polarised): 2.1 min on 4 vCPUs (Intel Xeon).", "r²SCAN single point (10 atoms, 676 k-points, spin-polarised): 93 s on 4 vCPUs (AMD EPYC).", "Together these used 42 vCPU-minutes."]}}